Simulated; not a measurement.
{"series": "Loss of Cl from HfCl3Z as a radical, in the gas", "what_changes": "the ligand Z, which stays", "about": "These values are gathered from the members' own records, and the series may have further members that aren't given here. A pair of members is compared in the methods that have both. The methods disagree on it if two put it in opposite orders, each by more than any stated margin, and it's otherwise too close to tell if one is within that margin. Signs are counted likewise. A percentage is null where the mean size is within the margin. Agreement between methods doesn't show that they're right.", "quantities": [{"quantity": "the reaction's enthalpy at 298 K, in kJ/mol", "methods_and_checks": ["Single points, in Gaussian bases, on PBE0-D3(BJ) structures, with shared vibrational and spin–orbit terms. CCSD(T) is in a triple-zeta basis, with MP2's correction to quadruple zeta. A member may never have been made. The check that follows covers only the members that are marked as within it. On 30 measured transition metals' bond enthalpies (nearly all to F, Cl or methyl, and none of them to Zr or Hf), ωB97M-V is off by a mean of 18 kJ/mol (4.8%), and passes the marks that were set beforehand."], "members": [{"member": "HfCpCl3 (Z = Cp)", "ωB97M-V": 489.5, "PBE0-D3(BJ)": 483.6, "r²SCAN-D4": 487.5, "ωB97M(2)": 489.0, "CCSD(T)": 485.9}, {"member": "Hf(MeCp)Cl3 (Z = MeCp, methylcyclopentadienyl)", "ωB97M-V": 490.5, "PBE0-D3(BJ)": 484.5, "r²SCAN-D4": 487.9, "ωB97M(2)": 489.9, "CCSD(T)": 486.7}, {"member": "HfHCl3 (Z = H)", "ωB97M-V": 523.0, "PBE0-D3(BJ)": 518.4, "r²SCAN-D4": 525.0, "ωB97M(2)": 523.6, "CCSD(T)": 522.3}, {"member": "HfMeCl3 (Z = Me)", "ωB97M-V": 523.1, "PBE0-D3(BJ)": 517.6, "r²SCAN-D4": 523.5, "ωB97M(2)": 522.5, "CCSD(T)": 521.6}, {"member": "HfEtCl3 (Z = Et)", "ωB97M-V": 526.7, "PBE0-D3(BJ)": 520.7, "r²SCAN-D4": 526.2, "ωB97M(2)": 526.1, "CCSD(T)": 525.2}, {"member": "Hf(CF3)Cl3 (Z = CF3, trifluoromethyl)", "note": "By the learned potential, Hf(CF3)Cl2 has a rearranged form, with 1 C–F bond broken, that is about 222 kJ/mol lower. The values are for the intact form.", "ωB97M-V": 521.2, "PBE0-D3(BJ)": 516.7, "r²SCAN-D4": 523.8, "ωB97M(2)": 521.1, "CCSD(T)": 520.0}, {"member": "Hf(SiH3)Cl3 (Z = SiH3, silyl)", "ωB97M-V": 523.9, "PBE0-D3(BJ)": 520.5, "r²SCAN-D4": 527.3, "ωB97M(2)": 526.9, "CCSD(T)": 523.7}, {"member": "HfFCl3 (Z = F)", "ωB97M-V": 506.3, "PBE0-D3(BJ)": 500.6, "r²SCAN-D4": 507.1, "ωB97M(2)": 503.9, "CCSD(T)": 503.8}, {"member": "HfCl4 (Z = Cl)", "ωB97M-V": 503.4, "PBE0-D3(BJ)": 499.5, "r²SCAN-D4": 505.4, "ωB97M(2)": 502.4, "CCSD(T)": 501.2}, {"member": "HfCl3Br (Z = Br)", "ωB97M-V": 502.7, "PBE0-D3(BJ)": 499.3, "r²SCAN-D4": 505.0, "ωB97M(2)": 502.4, "CCSD(T)": 500.9}, {"member": "HfCl3I (Z = I)", "ωB97M-V": 502.3, "PBE0-D3(BJ)": 499.8, "r²SCAN-D4": 505.1, "ωB97M(2)": 503.0, "CCSD(T)": 501.2}, {"member": "HfCl3(NH2) (Z = NH2, amido)", "ωB97M-V": 508.6, "PBE0-D3(BJ)": 502.3, "r²SCAN-D4": 506.8, "ωB97M(2)": 506.0, "CCSD(T)": 504.6}, {"member": "HfCl3(NMe2) (Z = NMe2, dimethylamido)", "ωB97M-V": 513.9, "PBE0-D3(BJ)": 506.5, "r²SCAN-D4": 511.0, "ωB97M(2)": 511.5, "CCSD(T)": 509.3}, {"member": "HfCl3(NEtMe) (Z = NEtMe, ethylmethylamido)", "ωB97M-V": 515.6, "PBE0-D3(BJ)": 508.6, "r²SCAN-D4": 512.8, "ωB97M(2)": 513.6, "CCSD(T)": 511.8}, {"member": "HfCl3(NEt2) (Z = NEt2, diethylamido)", "ωB97M-V": 515.9, "PBE0-D3(BJ)": 508.9, "r²SCAN-D4": 513.3, "ωB97M(2)": 514.0, "CCSD(T)": 512.5}, {"member": "HfCl3(OH) (Z = OH, hydroxo)", "ωB97M-V": 508.5, "PBE0-D3(BJ)": 502.5, "r²SCAN-D4": 508.0, "ωB97M(2)": 505.7, "CCSD(T)": 505.2}, {"member": "HfCl3(OMe) (Z = OMe, methoxo)", "ωB97M-V": 511.3, "PBE0-D3(BJ)": 505.2, "r²SCAN-D4": 510.1, "ωB97M(2)": 508.8, "CCSD(T)": 508.0}, {"member": "HfCl3(OEt) (Z = OEt, ethoxo)", "ωB97M-V": 512.0, "PBE0-D3(BJ)": 505.8, "r²SCAN-D4": 510.5, "ωB97M(2)": 509.4, "CCSD(T)": 508.7}, {"member": "HfCl3(OiPr) (Z = OiPr, isopropoxo)", "ωB97M-V": 512.6, "PBE0-D3(BJ)": 506.6, "r²SCAN-D4": 511.0, "ωB97M(2)": 510.0, "CCSD(T)": 509.3}, {"member": "HfCl3(OtBu) (Z = OtBu, tert-butoxo)", "ωB97M-V": 513.5, "PBE0-D3(BJ)": 507.4, "r²SCAN-D4": 511.6, "ωB97M(2)": 510.8, "CCSD(T)": 510.1}, {"member": "HfCl3(OSiH3) (Z = OSiH3, siloxo)", "ωB97M-V": 510.4, "PBE0-D3(BJ)": 504.9, "r²SCAN-D4": 509.6, "ωB97M(2)": 507.9, "CCSD(T)": 507.4}, {"member": "HfCl3(acac) (Z = acac, acetylacetonato)", "ωB97M-V": 431.8, "PBE0-D3(BJ)": 410.9, "r²SCAN-D4": 411.4, "ωB97M(2)": 428.4, "CCSD(T)": 412.1}, {"member": "HfCl3(Me-amd) (Z = Me-amd, N,N'-dimethylacetamidinato)", "ωB97M-V": 506.4, "PBE0-D3(BJ)": 496.0, "r²SCAN-D4": 499.0, "ωB97M(2)": 503.1, "CCSD(T)": 501.2}], "agreement": {"margin": 4.0, "all methods": {"on_each_member's_sign": {"agree": 23, "disagree": 0}, "on_each_pair's_order": {"agree": 177, "disagree": 1, "too_close_to_tell": 75}}, "PBE0-D3(BJ) against ωB97M-V": {"on_each_member's_sign": {"agree": 23, "disagree": 0}, "on_each_pair's_order": {"agree": 184, "disagree": 0, "too_close_to_tell": 69}, "mean_difference": -6.36, "mean_absolute_difference_as_percent_of_the_mean_size": 1.3, "mean_absolute_difference_in_changes_between_members_as_percent_of_their_mean_size": 17.1}, "r²SCAN-D4 against ωB97M-V": {"on_each_member's_sign": {"agree": 23, "disagree": 0}, "on_each_pair's_order": {"agree": 177, "disagree": 1, "too_close_to_tell": 75}, "mean_difference": -1.49, "mean_absolute_difference_as_percent_of_the_mean_size": 0.6, "mean_absolute_difference_in_changes_between_members_as_percent_of_their_mean_size": 25.3}, "ωB97M(2) against ωB97M-V": {"on_each_member's_sign": {"agree": 23, "disagree": 0}, "on_each_pair's_order": {"agree": 189, "disagree": 0, "too_close_to_tell": 64}, "mean_difference": -1.44, "mean_absolute_difference_as_percent_of_the_mean_size": 0.4, "mean_absolute_difference_in_changes_between_members_as_percent_of_their_mean_size": 10.1}, "CCSD(T) against ωB97M-V": {"on_each_member's_sign": {"agree": 23, "disagree": 0}, "on_each_pair's_order": {"agree": 189, "disagree": 0, "too_close_to_tell": 64}, "mean_difference": -3.5, "mean_absolute_difference_as_percent_of_the_mean_size": 0.7, "mean_absolute_difference_in_changes_between_members_as_percent_of_their_mean_size": 16.7}}}, {"quantity": "the length of the bond that breaks, in Å", "methods_and_checks": ["Relaxed in PBE0-D3(BJ), in the DFT code. On 33 measured gas-phase bond lengths, PBE0-D3(BJ) is off by a mean of 0.009 Å (0.5%), and passes the marks that were set beforehand."], "members": [{"member": "HfCpCl3 (Z = Cp)", "PBE0-D3(BJ)": 2.337}, {"member": "Hf(MeCp)Cl3 (Z = MeCp, methylcyclopentadienyl)", "PBE0-D3(BJ)": 2.342}, {"member": "HfHCl3 (Z = H)", "PBE0-D3(BJ)": 2.302}, {"member": "HfMeCl3 (Z = Me)", "PBE0-D3(BJ)": 2.314}, {"member": "HfEtCl3 (Z = Et)", "PBE0-D3(BJ)": 2.317}, {"member": "Hf(CF3)Cl3 (Z = CF3, trifluoromethyl)", "PBE0-D3(BJ)": 2.295}, {"member": "Hf(SiH3)Cl3 (Z = SiH3, silyl)", "PBE0-D3(BJ)": 2.3}, {"member": "HfFCl3 (Z = F)", "PBE0-D3(BJ)": 2.309}, {"member": "HfCl4 (Z = Cl)", "PBE0-D3(BJ)": 2.302}, {"member": "HfCl3Br (Z = Br)", "PBE0-D3(BJ)": 2.301}, {"member": "HfCl3I (Z = I)", "PBE0-D3(BJ)": 2.3}, {"member": "HfCl3(NH2) (Z = NH2, amido)", "PBE0-D3(BJ)": 2.327}, {"member": "HfCl3(NMe2) (Z = NMe2, dimethylamido)", "PBE0-D3(BJ)": 2.333}, {"member": "HfCl3(NEtMe) (Z = NEtMe, ethylmethylamido)", "PBE0-D3(BJ)": 2.336}, {"member": "HfCl3(NEt2) (Z = NEt2, diethylamido)", "PBE0-D3(BJ)": 2.338}, {"member": "HfCl3(OH) (Z = OH, hydroxo)", "PBE0-D3(BJ)": 2.321}, {"member": "HfCl3(OMe) (Z = OMe, methoxo)", "PBE0-D3(BJ)": 2.326}, {"member": "HfCl3(OEt) (Z = OEt, ethoxo)", "PBE0-D3(BJ)": 2.327}, {"member": "HfCl3(OiPr) (Z = OiPr, isopropoxo)", "PBE0-D3(BJ)": 2.328}, {"member": "HfCl3(OtBu) (Z = OtBu, tert-butoxo)", "PBE0-D3(BJ)": 2.329}, {"member": "HfCl3(OSiH3) (Z = OSiH3, siloxo)", "PBE0-D3(BJ)": 2.319}, {"member": "HfCl3(acac) (Z = acac, acetylacetonato)", "PBE0-D3(BJ)": 2.358}, {"member": "HfCl3(Me-amd) (Z = Me-amd, N,N'-dimethylacetamidinato)", "PBE0-D3(BJ)": 2.366}]}]}